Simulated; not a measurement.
{"formula": "Pd3Zn3Al2", "space_group": "P-62m", "property": "orbital make-up of the electronic states", "method": {"name": "r²SCAN, with Löwdin's projections of the states", "program": "our DFT code", "known_error": "In our tests on 61 crystals, our DFT code and VASP agreed within 0.05 eV on a centre and 1 point on a share nine times in ten, but another choice of orbitals often changes a share by 10 to 60% of itself, and typically moves a centre by 0.1 eV, or by 0.3 for an early metal's d and 0.7 for a metal's p."}, "notes": ["Our DFT code projects the states on free atoms' orbitals, made orthogonal by Löwdin's method, and our own script averages over energy, so counts and shares are approximate.", "A shell's centre is the mean energy of the middle 80% of its filled states, over all its element's atoms, and its marks are the means around their 10% and 90% points. Its count includes its share of the bonds, so a formally empty shell has one too.", "In our tests against measurement (in arXiv:1505.05245 and arXiv:2007.11150), r²SCAN put the d states of Zn and Cd 1.6 to 3.2 eV too high.", "Energies are from the Fermi level, and states are counted down to −12 eV, or −17 for Zn 3d and Al 3p. A shell may have gaps between its marks, so its centre is a mean and needn't be a level. Weight in a distant band can pull a mark far out, and the centre too.", "Densities of states are of both spins, and are converged to about 5%, except beside narrow peaks and in dips. Those at the Fermi level are averaged over about 0.1 eV, so beside a steep edge they take in its tail.", "The rest of the states lies in shells that aren't named, such as most elements' outer s, or in no orbital, as between the atoms. Most metals' empty p shells aren't projected on, so their neighbours' counts and shares take in part of that weight."], "structure": {"cell": {"a": 6.843, "c": 2.87}, "sites": [["Pd", "3f", 0.3807, 0, 0], ["Zn", "3g", 0.7671, 0, 0.5], ["Al", "2d", "1/3", "2/3", 0.5]], "relaxed_in": "r²SCAN", "starting_structure": "a calculated one from the Alexandria database"}, "values": {"filled_shells": {"Pd 4d": {"electrons_per_atom": 9.4, "centre_eV": -3.91, "lower_mark_eV": -5.9, "upper_mark_eV": -2.4}, "Zn 3d": {"electrons_per_atom": 10.0, "centre_eV": -7.76, "lower_mark_eV": -8.1, "upper_mark_eV": -7.1}, "Al 3p": {"electrons_per_atom": 2.6, "centre_eV": -4.04, "lower_mark_eV": -7.9, "upper_mark_eV": -0.6}}, "states_at_the_fermi_level_per_eV_per_atom": 0.24, "mean_states_per_eV_per_atom_in_ranges_from_the_fermi_level": {"−1.5 to 0 eV": 0.31, "−0.3 to 0 eV": 0.29, "0 to 0.3 eV": 0.21, "0 to 1.5 eV": 0.23}, "shares_at_the_fermi_level_percent": {"Al 3p": 36, "Pd 4d": 27, "Zn 3d": 1, "the rest": 37}, "states_at_the_fermi_level_per_eV_per_atom_of_its_element": {"Pd 4d": 0.17, "Zn 3d": 0.005, "Al 3p": 0.35}}, "ground_state": {"method": "r²SCAN", "program": "our DFT code", "energy_above_hull_meV_per_atom": 77, "magnetic_order": "none"}, "notes_on_the_results": {"notes": ["Within 1.5 eV of the Fermi level the density of states, per eV and atom and averaged over about 0.1 eV, is highest (0.39) at −0.40 eV. Within 1.5 eV of the Fermi level it is lowest (0.19) at +0.40 eV."]}, "run_times": {"this_property": ["Our DFT code, r²SCAN single point with density of states (8 atoms, 432 k-points, 2,783-point k-mesh for the density of states): 54 s on 4 vCPUs (AMD EPYC)."]}}